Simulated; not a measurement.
{"formula": "SrCaIn2Br6", "space_group": "R3", "property": "orbital make-up of the electronic states", "method": {"name": "r²SCAN+rVV10, with Löwdin's projections of the states", "program": "our DFT code", "known_error": "In our tests on 61 crystals, our DFT code and VASP agreed within 0.05 eV on a centre and 1 point on a share nine times in ten, but another choice of orbitals often changes a share by 10 to 60% of itself, and typically moves a centre by 0.1 eV, or by 0.3 for an early metal's d and 0.7 for a metal's p."}, "notes": ["Our DFT code projects the states on free atoms' orbitals, made orthogonal by Löwdin's method, and our own script averages over energy, so counts and shares are approximate.", "A shell's centre is the mean energy of the middle 80% of its filled states, over all its element's atoms, and its marks are the means around their 10% and 90% points. Its count includes its share of the bonds, so a formally empty shell has one too.", "Energies are from the valence-band top, and states are counted down to −17 eV. A shell may have gaps between its marks, so its centre is a mean and needn't be a level. Weight in a distant band can pull a mark far out, and the centre too.", "The shares of the highest filled and the lowest empty state are means over any states that are degenerate with them. Those within 0.3 eV can differ, since a flatter band nearby can outweigh that state.", "The rest of the states lies in shells that aren't named, such as most elements' outer s, or in no orbital, as between the atoms. Most metals' empty p shells aren't projected on, so their neighbours' counts and shares take in part of that weight.", "The empty d shells of Sr and Ca are projected on for the shares, and not for the counts.", "The d shells of Sr and Ca are wide enough to take in part of the neighbours' states, so their weight in the filled states can be too high.", "These states are calculated without spin–orbit coupling, which would split Br 4p and In 5p.", "The remaining notes are on the crystal's structure and ground state.", "The gap of a halide in r²SCAN+rVV10 is typically 25 to 35% too narrow, by our tests."], "values": {"filled_shells": {"In 5s": {"electrons_per_atom": 2.0, "centre_eV": -2.06, "lower_mark_eV": -4.0, "upper_mark_eV": -0.1}, "In 5p": {"electrons_per_atom": 0.8, "centre_eV": null, "lower_mark_eV": null, "upper_mark_eV": -1.4}, "Br 4p": {"electrons_per_atom": 5.6, "centre_eV": -2.07, "lower_mark_eV": -3.2, "upper_mark_eV": -1.1}}, "shares_within_0.3_eV_of_the_valence_band_top_percent": {"Br 4p": 49, "In 5s": 46, "In 5p": 2, "Ca 3d": 1, "Sr 4d": 1, "the rest": 1}, "shares_within_0.3_eV_of_the_conduction_band_bottom_percent": {"In 5p": 74, "Br 4p": 6, "Sr 4d": 4, "Ca 3d": 3, "the rest": 12}, "shares_of_the_highest_filled_state_percent": {"Br 4p": 49, "In 5s": 47, "In 5p": 2, "Ca 3d": 1, "Sr 4d": 1, "the rest": 1}, "shares_of_the_lowest_empty_state_percent": {"In 5p": 72, "Br 4p": 6, "Sr 4d": 5, "Ca 3d": 3, "the rest": 15}}, "structure": {"cell": {"a": 8.011, "c": 19.342}, "sites": [["Sr", "3a", 0, 0, 0], ["Ca", "3a", 0, 0, 0.498], ["In", "3a", 0, 0, 0.28], ["In", "3a", 0, 0, 0.7812], ["Br", "9b", 0.0743, 0.3427, 0.5694], ["Br", "9b", 0.0798, 0.7153, 0.0708]], "relaxed_in": "r²SCAN+rVV10", "starting_structure": "a calculated one from the Alexandria database"}, "ground_state": {"method": "r²SCAN+rVV10", "program": "our DFT code", "energy_above_hull_meV_per_atom": 55, "magnetic_order": "none"}, "notes_on_the_results": {"notes": ["Part of In 5p lies far down, among the s bands, which pull its lower mark down to −14.2 eV, and can pull its centre too, which comes out at −3.87 eV, so neither is given as a value."]}, "run_times": {"this_property": ["Our DFT code, r²SCAN+rVV10 single point with density of states, 2 runs (10 atoms, 4×4×4 k-mesh, 9×9×9 k-mesh for the density of states): 48 to 54 s each on 16 vCPUs (Intel Xeon).", "Of these, the runs added for the analysis of the shells (methods run: r²SCAN+rVV10) used 14 vCPU-minutes.", "Of these, the runs added for the analysis of the band edges (methods run: r²SCAN+rVV10) used 13 vCPU-minutes.", "A calculation may also rest on runs that weren't added for it."]}}